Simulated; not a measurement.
{"subject": "Diffusion of N along the coincidence interface of Ru(0001) with two sheets of graphene", "series": ["Solutes and the host's own atoms diffusing along the coincidence interface of Ru(0001) with two sheets of graphene, in which the moving element changes", "Diffusion of N along interfaces of Ru (hcp), in which the liner or cap changes"], "method": "Plane-wave PAW r²SCAN+rVV10, at a cutoff of 510 eV, with no spin–orbit coupling, zero-point energy, tunnelling or entropy. The periodic cell has 155 sites and one defect, 9.7 Å from its images. Its size is fixed, as are the atoms at its second interface, 15.4 Å away through the Ru and 6.3 Å on the other side. The sheets were kept from sliding as a whole. The perfect crystal's cell has 96 sites, and meshes that are about as dense. A learned potential proposed the defect's forms and the hops between them, some of several atoms at once, from 4.5 Å into the Ru, where heights are negative, to 1.0 Å beyond the interface. The guest wasn't tried on the sites of the C or inside that, where it may lie lower. An optimiser of ours then relaxed on r²SCAN+rVV10's forces the forms that might be lowest, and the forms and saddles of the lowest routes, aiming at 0.03 eV/Å, on 6 k-points and with a Gaussian smearing of 0.25 eV. Those runs had no spin. Hops in which atoms pass from site to site in a ring round the cell were left out. Each relaxed hop was traced from end to end, in steps that move no atom by more than about 1 Å, so a short one may have no points but its ends and its top. No frequencies were calculated. Each energy is a single point on 31 k-points, with a search for lower electronic states, extrapolated from a smearing of 0.15 eV. There the program solves a few k-points and interpolates to the rest, and the search's trials take a coarser mesh. The other methods are such single points on r²SCAN+rVV10's deciding structures, on 31 k-points, scaled to their own volume of Ru: rev-vdW-DF2 (480 eV, lengths × 1.0054) and RPBE+D4 (480 eV, lengths × 1.0022). Lengths, charges and moments are r²SCAN+rVV10's. A route is a chain of hops that carries N on without end, at least partly along the named direction, and its migration barrier is its highest point over that defect's lowest form. Each activation energy counts from the lowest state in its own cell, so where the interface binds the mover it can have a higher one than the crystal and still carry more. An activation energy adds the cost of forming that defect from the lowest state of N in the same cell, with the host's atoms taken from or given to the perfect crystal. N was made to travel only as an interstitial.", "known_errors": "In random cases without a gap, a second search, twice as hard and on another potential, changed the easiest direction's value by 0.03 eV on average (2% of the mean value), and by over 0.1 eV in 4 of 32, and the other direction's by 0.02 eV on average (1% of the mean value), and by over 0.1 eV in 3 of 32. In tests, mostly of metals' grain boundaries, a new search in a cell of about twice the area changed the easiest direction's value by 0.15 eV on average (8% of the mean value), and by over 0.1 eV in 7 of 12, and the other direction's by 0.13 eV on average (6% of the mean value), and by over 0.1 eV in 3 of 11. One ordered boundary or interface at 0 K isn't a real one, which is more disordered and has many routes.", "lab_check": "This sort missed its lab check, of activation energies along wires' interfaces. Differences between liners or caps were off by 0.39 eV, or 128% of their measured size. Real liners and caps are often amorphous, and ours are crystals.", "clean_interface": {"method": "r²SCAN+rVV10", "surface_cells_of_wire_and_partner": [13, 16], "angle_between_their_shortest_lattice_vectors_deg": 13.9, "wire_strain_percent": 0, "partner_principal_strains_percent": [-1.0, -1.0], "wire_thickness_A": 15.4, "partner_thickness_A": 6.3, "wire_atoms_in_a_full_layer": 13, "wire_atoms_added_at_the_interface": 0, "wires_outer_layers": [{"atoms": 13, "spacing_from_the_partners_first_layer_A": 2.46}], "pairs_across_the_interface": {"Ru-C": {"shortest_A": 2.22, "within_2.66_A": {"pairs_per_nm2": 19.5, "mean_A": 2.38}}}, "work_of_separation_J_m2": 0.72, "work_of_parting_one_layer_within_the_wire_J_m2": 6.76, "found_by": "learned potentials' searches over translations and the number of the wire's atoms, with the lowest forms relaxed in r²SCAN+rVV10. The orientation and termination were chosen, and the interface was kept sharp."}, "doubts": ["Some of these results are doubtful; see the notes after them."], "in_the_perfect_crystal": [{"defect": "N on a site", "searched": {"PET-MAD": {"starts": 7, "forms": 3}, "r²SCAN+rVV10": {"forms": 2}}, "forms": [{"form": "A", "N": {"neighbours_A": {"Ru": [1.97, 1.97, 1.98, 1.98, 2.06]}, "next_atom_beyond_those_A": 3.23, "Voronoi_volume_A3": 11.1, "from_the_nearest_Ru_site_A": 1.73, "Bader_charge_e": -1.04}, "over_the_lowest_form_eV": {"r²SCAN+rVV10": 0.0}}], "lowest_form_over_the_lowest_state_of_N_here_eV": {"r²SCAN+rVV10": 1.74, "rev-vdW-DF2": 1.69, "RPBE+D4": 2.03}}, {"defect": "N as an interstitial", "searched": {"PET-MAD": {"starts": 23, "forms": 2, "paths": 15}, "r²SCAN+rVV10": {"forms": 1, "paths": 1, "further_tops_looked_at": 1}}, "forms": [{"form": "A", "N": {"neighbours_A": {"Ru": [2.0, 2.0, 2.0, 2.0, 2.0, 2.0]}, "next_atom_beyond_those_A": 3.34, "Voronoi_volume_A3": 8.0, "Bader_charge_e": -1.13}, "over_the_lowest_form_eV": {"r²SCAN+rVV10": 0.0}}], "lowest_form_over_the_lowest_state_of_N_here_eV": {"r²SCAN+rVV10": 0.0, "rev-vdW-DF2": 0.0, "RPBE+D4": 0.0}, "main_hops": [{"hop": 1, "between_forms": ["A", "A"], "atoms_that_move_A": [["N", 2.12]], "N_at_the_top": {"neighbours_A": {"Ru": [1.81, 1.81, 1.81]}, "next_atom_beyond_those_A": 2.65, "Voronoi_volume_A3": 9.2, "Bader_charge_e": -0.94}, "top_over_its_two_ends_eV": {"r²SCAN+rVV10": [1.04, 1.04]}, "top_over_the_lowest_form_eV": {"r²SCAN+rVV10": 1.04}}], "lowest_route_in_any_direction": {"hops_in_a_repeat": 2, "repeat_A": 4.25, "highest_hop": 1, "migration_barrier_eV": {"r²SCAN+rVV10": 1.04, "rev-vdW-DF2": 0.98, "RPBE+D4": 0.94}}}], "at_the_interface": [{"defect": "N on a site", "searched": {"PET-MAD": {"starts": 26, "forms": 13}, "r²SCAN+rVV10": {"forms": 8}}, "forms": [{"form": "A", "N": {"height_A": -1.19, "neighbours_A": {"Ru": [1.91, 1.92, 2.05]}, "next_atom_beyond_those_A": 2.83, "Voronoi_volume_A3": 13.3, "from_the_nearest_Ru_site_A": 1.1, "Bader_charge_e": -0.88}, "over_the_lowest_form_eV": {"r²SCAN+rVV10": 0.0}}, {"form": "B", "N": {"height_A": -1.5, "neighbours_A": {"Ru": [1.95, 2.01, 2.13, 2.22]}, "next_atom_beyond_those_A": 2.83, "Voronoi_volume_A3": 13.2, "from_the_nearest_Ru_site_A": 0.93, "Bader_charge_e": -0.94}, "over_the_lowest_form_eV": {"r²SCAN+rVV10": 0.09}}, {"form": "C", "N": {"height_A": -2.1, "neighbours_A": {"Ru": [1.96, 1.96, 1.96]}, "next_atom_beyond_those_A": 2.87, "Voronoi_volume_A3": 12.4, "from_the_nearest_Ru_site_A": 0.83, "Bader_charge_e": -0.93}, "over_the_lowest_form_eV": {"r²SCAN+rVV10": 0.16}}, {"form": "D", "N": {"height_A": -2.03, "neighbours_A": {"Ru": [1.96, 1.99, 2.0]}, "next_atom_beyond_those_A": 2.77, "Voronoi_volume_A3": 13.2, "from_the_nearest_Ru_site_A": 0.77, "Bader_charge_e": -0.94}, "over_the_lowest_form_eV": {"r²SCAN+rVV10": 0.18}}, {"form": "E", "N": {"height_A": -2.06, "neighbours_A": {"Ru": [1.96, 1.97, 1.98]}, "next_atom_beyond_those_A": 2.85, "Voronoi_volume_A3": 12.9, "from_the_nearest_Ru_site_A": 0.84, "Bader_charge_e": -0.93}, "over_the_lowest_form_eV": {"r²SCAN+rVV10": 0.19}}, {"form": "F", "N": {"height_A": -2.09, "neighbours_A": {"Ru": [1.96, 1.96, 1.97]}, "next_atom_beyond_those_A": 2.83, "Voronoi_volume_A3": 12.6, "from_the_nearest_Ru_site_A": 0.91, "Bader_charge_e": -0.93}, "over_the_lowest_form_eV": {"r²SCAN+rVV10": 0.19}}], "lowest_form_over_the_lowest_state_of_N_here_eV": {"r²SCAN+rVV10": 1.38, "rev-vdW-DF2": 1.37, "RPBE+D4": 1.65}}, {"defect": "N as an interstitial", "searched": {"PET-MAD": {"starts": 98, "forms": 50, "paths": 443}, "r²SCAN+rVV10": {"forms": 22, "paths": 23, "further_tops_looked_at": 40}}, "forms": [{"form": "A", "N": {"height_A": -0.44, "neighbours_A": {"Ru": [1.86, 1.86, 1.88]}, "next_atom_beyond_those_A": 2.32, "Voronoi_volume_A3": 10.3, "Bader_charge_e": -0.92}, "over_the_lowest_form_eV": {"r²SCAN+rVV10": 0.0}}, {"form": "B", "N": {"height_A": -0.44, "neighbours_A": {"Ru": [1.85, 1.86, 1.89]}, "next_atom_beyond_those_A": 2.33, "Voronoi_volume_A3": 10.3, "Bader_charge_e": -0.92}, "over_the_lowest_form_eV": {"r²SCAN+rVV10": 0.09}}, {"form": "C", "N": {"height_A": -0.49, "neighbours_A": {"Ru": [1.84, 1.87, 1.88]}, "next_atom_beyond_those_A": 2.37, "Voronoi_volume_A3": 10.1, "Bader_charge_e": -0.92}, "over_the_lowest_form_eV": {"r²SCAN+rVV10": 0.72}}, {"form": "D", "N": {"height_A": -0.52, "neighbours_A": {"Ru": [1.84, 1.87, 1.87]}, "next_atom_beyond_those_A": 2.4, "Voronoi_volume_A3": 10.0, "Bader_charge_e": -0.92}, "over_the_lowest_form_eV": {"r²SCAN+rVV10": 1.0}}, {"form": "E", "N": {"height_A": -0.57, "neighbours_A": {"Ru": [1.83, 1.85, 1.88]}, "next_atom_beyond_those_A": 2.42, "Voronoi_volume_A3": 10.2, "Bader_charge_e": -0.91}, "over_the_lowest_form_eV": {"r²SCAN+rVV10": 1.03}}, {"form": "F", "N": {"height_A": -0.56, "neighbours_A": {"Ru": [1.83, 1.85, 1.88]}, "next_atom_beyond_those_A": 2.42, "Voronoi_volume_A3": 10.3, "Bader_charge_e": -0.91}, "over_the_lowest_form_eV": {"r²SCAN+rVV10": 1.16}}, {"form": "G", "N": {"height_A": -0.66, "neighbours_A": {"Ru": [1.83, 1.84, 1.85]}, "next_atom_beyond_those_A": 2.38, "Voronoi_volume_A3": 10.2, "Bader_charge_e": -0.91}, "over_the_lowest_form_eV": {"r²SCAN+rVV10": 1.92}}], "lowest_form_over_the_lowest_state_of_N_here_eV": {"r²SCAN+rVV10": 0.0, "rev-vdW-DF2": 0.0, "RPBE+D4": 0.0}, "main_hops": [{"hop": 1, "between_forms": ["C", "E"], "atoms_that_move_A": [["N", 1.47]], "N_at_the_top": {"height_A": -0.48, "neighbours_A": {"Ru": [1.78, 1.8]}, "next_atom_beyond_those_A": 2.35, "Voronoi_volume_A3": 10.3, "Bader_charge_e": -0.9}, "top_over_its_two_ends_eV": {"r²SCAN+rVV10": [0.97, 0.66]}, "top_over_the_lowest_form_eV": {"r²SCAN+rVV10": 1.7}}, {"hop": 2, "between_forms": ["F", "D"], "atoms_that_move_A": [["N", 1.61]], "N_at_the_top": {"height_A": -0.5, "neighbours_A": {"Ru": [1.78, 1.79]}, "next_atom_beyond_those_A": 2.37, "Voronoi_volume_A3": 10.3, "Bader_charge_e": -0.9}, "top_over_its_two_ends_eV": {"r²SCAN+rVV10": [0.8, 0.96]}, "top_over_the_lowest_form_eV": {"r²SCAN+rVV10": 1.96}}, {"hop": 3, "between_forms": ["D", "G"], "atoms_that_move_A": [["N", 1.71]], "N_at_the_top": {"height_A": -0.56, "neighbours_A": {"Ru": [1.79, 1.79]}, "next_atom_beyond_those_A": 2.24, "Voronoi_volume_A3": 10.2, "Bader_charge_e": -0.91}, "top_over_its_two_ends_eV": {"r²SCAN+rVV10": [1.22, 0.31]}, "top_over_the_lowest_form_eV": {"r²SCAN+rVV10": 2.22}}, {"hop": 4, "between_forms": ["G", "C"], "atoms_that_move_A": [["N", 1.68]], "N_at_the_top": {"height_A": -0.54, "neighbours_A": {"Ru": [1.78, 1.79]}, "next_atom_beyond_those_A": 2.26, "Voronoi_volume_A3": 10.2, "Bader_charge_e": -0.9}, "top_over_its_two_ends_eV": {"r²SCAN+rVV10": [0.41, 1.6]}, "top_over_the_lowest_form_eV": {"r²SCAN+rVV10": 2.32}}], "lowest_route_along_[2-1-10]": {"hops_in_a_repeat": 8, "repeat_A": {"[2-1-10]": 9.44, "[01-10]": 2.34}, "highest_hop": 4, "migration_barrier_eV": {"r²SCAN+rVV10": 2.32, "rev-vdW-DF2": 2.26, "RPBE+D4": 1.72}}, "lowest_route_along_[01-10]": {"hops_in_a_repeat": 8, "repeat_A": {"[2-1-10]": 9.44, "[01-10]": 2.34}, "highest_hop": 4, "migration_barrier_eV": {"r²SCAN+rVV10": 2.32, "rev-vdW-DF2": 2.26, "RPBE+D4": 1.72}}}], "result": {"in the perfect crystal": {"carried_in_r²SCAN+rVV10_by": "N as an interstitial", "activation_energy_eV": {"r²SCAN+rVV10": 1.04, "rev-vdW-DF2": 0.98, "RPBE+D4": 0.94}}, "along [2-1-10]": {"carried_in_r²SCAN+rVV10_by": "N as an interstitial", "activation_energy_eV": {"r²SCAN+rVV10": 2.32, "rev-vdW-DF2": 2.26, "RPBE+D4": 1.72}}, "along [01-10]": {"carried_in_r²SCAN+rVV10_by": "N as an interstitial", "activation_energy_eV": {"r²SCAN+rVV10": 2.32, "rev-vdW-DF2": 2.26, "RPBE+D4": 1.72}}, "segregation_energy_eV_negative_if_bound": {"r²SCAN+rVV10": -1.83, "rev-vdW-DF2": -1.75, "RPBE+D4": -1.92}, "easiest_top_over_the_lowest_state_in_the_perfect_crystal_eV": {"r²SCAN+rVV10": 0.49, "rev-vdW-DF2": 0.51, "RPBE+D4": -0.19}, "easiest_direction_less_the_perfect_crystal_eV": {"r²SCAN+rVV10": 1.28, "rev-vdW-DF2": 1.28, "RPBE+D4": 0.78}, "agreement": "The methods agree on the sign. In r²SCAN+rVV10, rev-vdW-DF2 and RPBE+D4 the activation energy is higher along the interface. They span 0.50 eV, or 39% of the largest.", "with_the_segregation_energy_counted": {"about": "That difference plus the segregation energy is the change in the activation energy of the flux of N, while it's dilute and in equilibrium with the perfect crystal. A strongly bound one soon fills its sites, and then gains less.", "easiest_direction_less_the_perfect_crystal_eV": {"r²SCAN+rVV10": -0.55, "rev-vdW-DF2": -0.47, "RPBE+D4": -1.14}, "agreement": "The methods agree on the sign. In r²SCAN+rVV10, rev-vdW-DF2 and RPBE+D4 that flux has a lower activation energy along the interface. They span 0.67 eV, or 59% of the largest."}, "log10_rates": {"about": "The common logarithm of (kT/h) exp(−E/kT), per second, with that activation energy as E. The prefactor is assumed, and entropies and correlation are left out, so it may be off by a few powers of ten.", "at_100_C": {"easiest direction": {"r²SCAN+rVV10": -18.4, "rev-vdW-DF2": -17.6, "RPBE+D4": -10.3, "spread": 8.1}, "perfect crystal": {"r²SCAN+rVV10": -1.2, "rev-vdW-DF2": -0.3, "RPBE+D4": 0.2, "spread": 1.4}}, "at_400_C": {"easiest direction": {"r²SCAN+rVV10": -4.2, "rev-vdW-DF2": -3.8, "RPBE+D4": 0.3, "spread": 4.5}, "perfect crystal": {"r²SCAN+rVV10": 5.4, "rev-vdW-DF2": 5.8, "RPBE+D4": 6.1, "spread": 0.7}}}}, "structures": {"of": "N as an interstitial, at the interface, relaxed in r²SCAN+rVV10", "cell_A": [[9.4387, 2.3355, 0.0], [-6.7419, 7.0064, 0.0], [-5.3935, 1.557, 21.6788]], "interface_at_z_A": 10.84, "symbols": "Ru Ru Ru Ru Ru Ru Ru Ru Ru Ru Ru Ru Ru C C C C C C C C C C C C C C C C C C C C C C C C C C C C C C C C Ru Ru Ru Ru Ru Ru Ru Ru Ru Ru Ru Ru Ru Ru Ru Ru Ru Ru Ru Ru Ru Ru Ru Ru Ru Ru Ru Ru Ru Ru Ru Ru Ru Ru Ru Ru Ru Ru Ru Ru Ru Ru Ru Ru Ru Ru Ru Ru Ru Ru Ru Ru Ru Ru Ru Ru Ru Ru Ru Ru Ru Ru Ru Ru Ru Ru Ru Ru Ru Ru Ru Ru Ru Ru Ru Ru Ru Ru C C C C C C C C C C C C C C C C C C C C C C C C C C C C C C C C N", "lowest_form_A": [[3.69, 4.09, 18.67], [-7.1, 4.09, 18.67], [-8.45, 6.44, 18.67], [-3.05, 1.76, 18.67], [-4.41, 4.09, 18.67], [-5.76, 6.43, 18.68], [-7.1, 8.77, 18.68], [-1.71, 4.09, 18.67], [-3.06, 6.42, 18.67], [-4.4, 8.76, 18.68], [1.0, 4.09, 18.67], [-0.36, 6.43, 18.65], [-1.71, 8.77, 18.67], [-4.4, 7.6, 15.32], [-3.39, 8.57, 15.37], [-2.72, 5.85, 15.49], [-1.71, 6.82, 15.56], [-2.05, 8.18, 15.49], [-1.03, 9.15, 15.47], [-1.03, 4.09, 15.49], [-0.02, 5.06, 15.56], [-0.36, 6.43, 15.62], [0.66, 7.4, 15.56], [0.32, 8.76, 15.49], [-8.11, 7.4, 15.37], [0.65, 2.34, 15.32], [1.66, 3.31, 15.37], [1.33, 4.67, 15.49], [2.34, 5.65, 15.47], [2.0, 7.01, 15.49], [-6.42, 5.65, 15.37], [-6.76, 7.01, 15.32], [-5.75, 7.98, 15.28], [3.01, 2.92, 15.36], [4.02, 3.9, 15.39], [3.69, 5.26, 15.4], [-4.74, 3.9, 15.39], [-5.08, 5.26, 15.36], [-4.07, 6.24, 15.37], [5.37, 3.51, 15.4], [-3.05, 2.14, 15.39], [-3.39, 3.51, 15.4], [-2.38, 4.48, 15.47], [-1.71, 1.75, 15.36], [-0.7, 2.73, 15.37], [2.34, 4.88, 20.7], [0.99, 7.21, 20.7], [-9.8, 7.21, 20.71], [-4.41, 2.54, 20.71], [-5.76, 4.88, 20.71], [-7.1, 7.21, 20.71], [-1.71, 2.54, 20.71], [-3.06, 4.88, 20.71], [-4.4, 7.21, 20.7], [-5.75, 9.55, 20.71], [-0.36, 4.88, 20.7], [-1.71, 7.21, 20.7], [-3.06, 9.54, 20.71], [-0.36, 0.21, 1.16], [-1.71, 2.55, 1.15], [-3.06, 4.88, 1.15], [-4.41, 7.22, 1.15], [0.98, 2.55, 1.15], [-0.36, 4.88, 1.16], [-1.71, 7.22, 1.15], [3.68, 2.55, 1.16], [2.33, 4.88, 1.16], [0.98, 7.22, 1.16], [6.38, 2.55, 1.15], [5.03, 4.88, 1.15], [3.68, 7.22, 1.15], [7.72, 3.33, 3.28], [-3.06, 3.33, 3.28], [-4.41, 5.66, 3.27], [0.98, 0.99, 3.28], [-0.37, 3.33, 3.28], [-1.71, 5.66, 3.28], [-3.06, 8.0, 3.27], [2.33, 3.33, 3.28], [0.98, 5.66, 3.28], [-0.37, 8.0, 3.29], [5.03, 3.33, 3.28], [3.68, 5.66, 3.28], [2.33, 8.0, 3.28], [-7.12, 7.23, 5.41], [-1.72, 2.55, 5.42], [-3.06, 4.89, 5.41], [-4.41, 7.23, 5.4], [0.98, 2.55, 5.38], [-0.38, 4.88, 5.41], [-1.72, 7.23, 5.38], [3.68, 2.56, 5.42], [2.34, 4.88, 5.41], [0.98, 7.24, 5.41], [6.37, 2.56, 5.42], [5.03, 4.89, 5.42], [3.68, 7.23, 5.38], [-1.72, 0.99, 7.55], [-3.05, 3.34, 7.55], [-4.41, 5.68, 7.52], [-5.76, 8.0, 7.51], [-0.37, 3.31, 7.54], [-1.73, 5.68, 7.53], [-3.07, 8.02, 7.52], [2.32, 3.33, 7.54], [0.98, 5.67, 7.5], [-0.4, 8.02, 7.53], [5.01, 3.34, 7.55], [3.69, 5.69, 7.54], [2.34, 8.01, 7.52], [-7.1, 7.2, 9.64], [-1.72, 2.58, 9.63], [-3.06, 4.9, 9.61], [-4.4, 7.24, 9.55], [0.96, 2.51, 9.59], [-0.46, 4.84, 9.55], [-1.76, 7.27, 9.57], [3.66, 2.58, 9.67], [2.4, 4.86, 9.56], [0.97, 7.35, 9.54], [-0.36, 9.56, 9.61], [5.0, 4.91, 9.6], [-5.7, 4.91, 9.58], [-4.4, 7.35, 11.77], [-3.04, 6.95, 12.04], [-2.71, 5.6, 12.15], [-1.37, 5.21, 12.45], [-2.03, 7.91, 12.09], [-0.7, 7.54, 12.42], [-1.02, 3.86, 12.28], [0.32, 3.47, 12.34], [-0.37, 6.19, 12.66], [0.99, 5.8, 12.71], [0.31, 8.5, 12.27], [-7.79, 5.79, 12.32], [0.66, 2.14, 11.91], [-4.75, 8.73, 11.86], [1.33, 4.42, 12.58], [2.66, 4.06, 12.3], [2.0, 6.78, 12.57], [-6.11, 4.05, 12.31], [-6.8, 6.75, 11.94], [-5.44, 6.37, 11.86], [3.01, 2.71, 11.96], [-2.39, 9.28, 11.9], [3.66, 5.03, 12.21], [-4.43, 2.31, 11.85], [-5.12, 5.0, 11.93], [-3.72, 4.64, 11.91], [5.37, 3.26, 11.84], [-9.47, 7.51, 11.88], [-3.4, 3.28, 11.86], [-2.02, 2.9, 11.9], [-1.71, 1.52, 11.84], [-7.1, 8.13, 11.84], [0.95, 5.7, 10.4]], "top_of_the_easiest_route_A": [[3.69, 4.09, 18.67], [-7.1, 4.09, 18.67], [-8.45, 6.44, 18.67], [-3.05, 1.76, 18.67], [-4.41, 4.09, 18.67], [-5.76, 6.43, 18.68], [-7.1, 8.77, 18.68], [-1.71, 4.09, 18.67], [-3.06, 6.42, 18.67], [-4.4, 8.76, 18.68], [1.0, 4.09, 18.67], [-0.36, 6.43, 18.65], [-1.71, 8.77, 18.67], [-4.4, 7.6, 15.32], [-3.39, 8.57, 15.37], [-2.72, 5.85, 15.49], [-1.71, 6.82, 15.56], [-2.05, 8.18, 15.49], [-1.03, 9.15, 15.47], [-1.03, 4.09, 15.49], [-0.02, 5.06, 15.56], [-0.36, 6.43, 15.62], [0.66, 7.4, 15.56], [0.32, 8.76, 15.49], [-8.11, 7.4, 15.37], [0.65, 2.34, 15.32], [1.66, 3.31, 15.37], [1.33, 4.67, 15.49], [2.34, 5.65, 15.47], [2.0, 7.01, 15.49], [-6.42, 5.65, 15.37], [-6.76, 7.01, 15.32], [-5.75, 7.98, 15.28], [3.01, 2.92, 15.36], [4.02, 3.9, 15.39], [3.69, 5.26, 15.4], [-4.74, 3.9, 15.39], [-5.08, 5.26, 15.36], [-4.07, 6.24, 15.37], [5.37, 3.51, 15.4], [-3.05, 2.14, 15.39], [-3.39, 3.51, 15.4], [-2.38, 4.48, 15.47], [-1.71, 1.75, 15.36], [-0.7, 2.73, 15.37], [2.36, 4.88, 20.7], [1.0, 7.22, 20.7], [-9.78, 7.22, 20.7], [-4.39, 2.54, 20.71], [-5.74, 4.88, 20.7], [-7.09, 7.22, 20.7], [-1.69, 2.55, 20.7], [-3.04, 4.88, 20.7], [-4.39, 7.21, 20.7], [-5.74, 9.55, 20.7], [-0.34, 4.88, 20.7], [-1.69, 7.21, 20.7], [-3.04, 9.55, 20.7], [-0.33, 0.22, 1.15], [-1.68, 2.56, 1.15], [-3.02, 4.89, 1.14], [-4.37, 7.23, 1.15], [1.02, 2.56, 1.15], [-0.33, 4.89, 1.15], [-1.67, 7.23, 1.15], [3.72, 2.56, 1.15], [2.37, 4.89, 1.14], [1.02, 7.22, 1.15], [6.42, 2.56, 1.14], [5.07, 4.89, 1.14], [3.72, 7.22, 1.15], [7.78, 3.34, 3.27], [-3.01, 3.34, 3.27], [-4.36, 5.68, 3.27], [1.04, 1.01, 3.28], [-0.31, 3.34, 3.28], [-1.65, 5.68, 3.27], [-3.0, 8.02, 3.27], [2.39, 3.35, 3.27], [1.04, 5.68, 3.27], [-0.31, 8.01, 3.27], [5.09, 3.34, 3.27], [3.74, 5.68, 3.27], [2.39, 8.01, 3.27], [-7.03, 7.24, 5.39], [-1.65, 2.57, 5.4], [-2.99, 4.92, 5.37], [-4.33, 7.24, 5.39], [1.07, 2.57, 5.39], [-0.29, 4.91, 5.4], [-1.64, 7.24, 5.4], [3.77, 2.57, 5.39], [2.4, 4.93, 5.38], [1.06, 7.24, 5.4], [6.45, 2.57, 5.4], [5.09, 4.9, 5.39], [3.76, 7.25, 5.4], [-1.62, 1.0, 7.5], [-3.03, 3.38, 7.47], [-4.32, 5.7, 7.52], [-5.66, 8.0, 7.48], [-0.27, 3.35, 7.49], [-1.63, 5.68, 7.54], [-2.97, 8.03, 7.54], [2.47, 3.38, 7.45], [1.08, 5.69, 7.54], [-0.27, 8.01, 7.54], [5.13, 3.35, 7.53], [3.76, 5.71, 7.53], [2.43, 8.04, 7.53], [-6.99, 7.27, 9.63], [-1.82, 2.57, 9.48], [-2.97, 4.91, 9.56], [-4.28, 7.26, 9.59], [1.33, 2.53, 9.46], [-0.27, 4.9, 9.56], [-1.59, 7.21, 9.55], [3.87, 2.54, 9.65], [2.44, 4.88, 9.58], [1.1, 7.23, 9.57], [-0.24, 9.56, 9.57], [5.1, 4.9, 9.61], [-5.65, 4.92, 9.65], [-4.39, 7.61, 12.03], [-3.04, 7.21, 12.2], [-2.7, 5.85, 12.31], [-1.36, 5.46, 12.53], [-2.04, 8.17, 12.23], [-0.7, 7.8, 12.4], [-1.02, 4.1, 12.58], [0.34, 3.72, 12.57], [-0.35, 6.44, 12.53], [0.99, 6.06, 12.4], [0.31, 8.77, 12.31], [-7.79, 6.05, 12.17], [0.67, 2.34, 12.5], [-4.74, 8.98, 12.22], [1.33, 4.69, 12.36], [2.65, 4.31, 12.02], [1.98, 7.03, 12.1], [-6.1, 4.31, 11.86], [-6.78, 7.05, 12.05], [-5.41, 6.65, 11.93], [3.0, 2.93, 12.02], [-2.38, 9.53, 11.94], [3.68, 5.27, 11.86], [-4.38, 2.55, 11.91], [-5.06, 5.28, 11.84], [-3.69, 4.88, 12.07], [5.39, 3.52, 12.01], [-9.45, 7.81, 12.23], [-3.36, 3.52, 12.17], [-2.04, 3.13, 12.47], [-1.7, 1.76, 12.46], [-7.09, 8.38, 12.47], [-0.25, 2.42, 10.3]]}, "notes_on_the_results": {"doubts": ["For N on a site, at the interface: in RPBE+D4, the program warns that its dispersion energy in the cell without the defect may not compare with other structures'.", "For N on a site, at the interface: in RPBE+D4, the program warns that its dispersion energy at its lowest form may not compare with other structures'.", "For N as an interstitial, at the interface: in RPBE+D4, the program warns that its dispersion energy in the cell without the defect may not compare with other structures'.", "For N as an interstitial, at the interface: in RPBE+D4, the program warns that its dispersion energy at its lowest form may not compare with other structures'.", "For N as an interstitial, at the interface: in RPBE+D4, the program warns that its dispersion energy at its highest point along [2-1-10] may not compare with other structures'.", "For N as an interstitial, at the interface: in RPBE+D4, the program warns that its dispersion energy at its highest point along [01-10] may not compare with other structures'."]}, "run_times": ["r²SCAN+rVV10 stresses of the perfect crystal, for its lattice, in the DFT code (2 atoms): 25 s on 16 vCPUs (AMD EPYC).", "search for forms and paths on the learned potential PET-MAD, 34 runs (96 to 156 atoms): 1 to 2,387 s each on 8 vCPUs (AMD EPYC, AMD EPYC 9755, Intel Xeon).", "search for forms and paths on the learned potential PET-MAD, 3 runs (155 to 156 atoms): 22 to 6,780 s each on 16 vCPUs (AMD EPYC, AMD EPYC 9755, Intel Xeon).", "force constants on the learned potential PET-MAD, from which DFT's optimiser starts, 20 runs (155 to 156 atoms): 45 to 249 s each on 8 vCPUs (AMD EPYC, AMD EPYC 9755, Intel Xeon).", "r²SCAN+rVV10 relaxations of forms, paths and saddles in the DFT code, 32 runs (155 to 156 atoms): 9 to 178 s each on one H100.", "r²SCAN+rVV10 single point, with a search for lower electronic states, in the DFT code, 18 runs (155 to 156 atoms): 66 to 109 s each on one H100.", "rev-vdW-DF2 stresses of the perfect crystal, for its lattice, in the DFT code (2 atoms): 16 s on 16 vCPUs (AMD EPYC).", "rev-vdW-DF2 single point, with a search for lower electronic states, in the DFT code, 9 runs (155 to 156 atoms): 28 to 49 s each on one H100.", "RPBE+D4 stresses of the perfect crystal, for its lattice, in the DFT code (2 atoms): 14 s on 16 vCPUs (AMD EPYC).", "RPBE+D4 single point, with a search for lower electronic states, in the DFT code, 9 runs (155 to 156 atoms): 26 to 53 s each on one H100.", "r²SCAN+rVV10 relaxations of forms, paths and saddles in the DFT code, 3 runs (96 to 97 atoms): 544 to 954 s each on 8 vCPUs (AMD EPYC 9755, Intel Xeon Platinum 8488C).", "r²SCAN+rVV10 single point, with a search for lower electronic states, in the DFT code, 4 runs (96 to 97 atoms): 1,056 to 1,322 s each on 8 vCPUs (AMD EPYC 9755).", "rev-vdW-DF2 single point, with a search for lower electronic states, in the DFT code, 4 runs (96 to 97 atoms): 649 to 836 s each on 8 vCPUs (AMD EPYC 9755).", "RPBE+D4 single point, with a search for lower electronic states, in the DFT code, 4 runs (96 to 97 atoms): 577 to 832 s each on 8 vCPUs (AMD EPYC 9755)."]}